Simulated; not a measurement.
{"formula": "LiNpSn2Br8", "space_group": "P2/m", "property": "relaxed structure and formation energy", "method": {"name": "r²SCAN+rVV10", "program": "dft", "known_error": "On compounds of Pa to Cm in our tests, with or without rVV10, it missed over 50 measured formation enthalpies by 0.07 to 0.08 eV per atom and 147 volumes by 2.2% on average."}, "notes": ["A learned potential took the relaxation's first steps, and DFT finished it. No distortion of lower symmetry was looked for, except any that an order of spins or orbitals brings, so the crystal may be unstable against one.", "The hull is built from a list of measured and predicted phases of these elements, in the same method. Most of those were relaxed by a learned potential and then loosely by DFT, which in a few left the potential's cell as it was.", "In our tests the cohesive energies of Th to Cm missed by up to 1 eV per atom.", "A label such as Br1 counts that element's sites, in the structure's order.", "Our list of phases has no other structure of this formula, so none was compared.", "A partly filled 5f shell has several states in r²SCAN, and a calculation can end in one that is up to 0.1 eV per atom above the lowest, with another gap and another ranking of the magnetic orders.", "The moments on neptunium are the spins alone, without the orbital moment, which opposes the spin and is usually as large or larger. The real moments on neptunium, and their order, may be quite different, or they may vanish.", "Neptunium has no stable isotope, so this crystal is radioactive.", "r²SCAN+rVV10 can choose the wrong magnetic order, or give one to a crystal that really has none."], "caution": "Some of these results are doubtful; see the notes after them.", "values": {"formation_energy_eV_per_atom": -1.288, "energy_above_hull_meV_per_atom": 69, "cohesive_energy_eV_per_atom": 3.4, "band_gap_eV": 1.8, "gap_is_direct": false, "least_direct_gap_eV": 1.85, "density_g_per_cm3": 4.74, "volume_Å3_per_atom": 32.68, "magnetic_order": "ferromagnetic", "kind_of_order_is_decided_in_this_method": false, "net_moment_μB_per_formula_unit": 4.0, "dimensions_of_bonding": 3, "is_polar": false, "nearest_neighbours_Å": {"Li–Br": 2.72, "Sn–Br": 2.85, "Np–Br": 2.88}, "neighbours": {"Li": "6 Br (4 at 2.72 and 2 at 2.96 Å) [LiBr₆ octahedron, angles 86 to 94°]", "Np": "6 Br (2 at 2.88 and 4 at 2.91 Å) [NpBr₆ octahedron, angles 80 to 100°]", "Sn": "6 Br (2 at 2.85, 2 at 2.99 and 2 at 3.08 Å) [SnBr₆ octahedron]", "Br1": "2 Sn at 2.85 Å and 1 Li at 2.96 Å", "Br2": "1 Np at 2.88 Å and 2 Sn at 3.08 Å", "Br3": "1 Li at 2.72 Å, 1 Np at 2.91 Å and 1 Sn at 2.99 Å"}, "lowest_mixture_of_other_formulas": [{"formula": "SnBr2", "space_group": "Pnma", "share_of_atoms": 0.5, "formation_energy_eV_per_atom": -0.832, "structure_is_from": "the Materials Project"}, {"formula": "NpBr3", "space_group": "P6_3/m", "share_of_atoms": 0.333, "formation_energy_eV_per_atom": -1.952, "structure_is_from": "the Materials Project"}, {"formula": "LiBr", "space_group": "Fm-3m", "share_of_atoms": 0.167, "formation_energy_eV_per_atom": -1.736, "structure_is_from": "the Materials Project"}], "energy_above_that_mixture_meV_per_atom": 69}, "structure": {"cell": {"a": 6.582, "b": 8.445, "c": 7.06, "beta": 91.78}, "sites": [["Li", "1a", 0, 0, 0], ["Np", "1b", 0, 0.5, 0], ["Sn", "2l", 0.5, 0.2369, 0.5], ["Br", "2m", 0.2492, 0, 0.6587], ["Br", "2n", 0.2326, 0.5, 0.6612], ["Br", "4o", 0.2409, 0.2355, 0.1445]], "relaxed_in": "r²SCAN+rVV10", "before_relaxation": {"source": "a calculated one from the Alexandria database", "space_group": "P2/m", "cell": {"a": 6.836, "b": 8.52, "c": 7.173, "beta": 92.24}, "sites": [["Li", "1a", 0, 0, 0], ["Np", "1b", 0, 0.5, 0], ["Sn", "2l", 0.5, 0.2403, 0.5], ["Br", "2m", 0.2653, 0, 0.6588], ["Br", "2n", 0.2401, 0.5, 0.6779], ["Br", "4o", 0.2304, 0.2396, 0.1515]]}}, "notes_on_the_results": {"notes": ["Through its 6 Br, Li shares edges with 2 Np, and corners with 8 Sn. Through its 6 Br, Np shares edges with 2 Li, and corners with 8 Sn. Through its 6 Br, Sn shares edges with 2 Sn, and corners with 4 Li and 4 Np.", "The formation energy is relative to bcc Li, α-Np, grey Sn and solid Br₂.", "The magnetic order is undecided, since the states that were compared may fill their orbitals differently.", "The band gap is indirect, from the zone-boundary point k = (0, 0, 0.5) to the zone-boundary point k = (0.5, 0.5, 0). Both edges of the gap belong to the majority spin. The least direct gap within one spin lies at a point near k = (0, 0.21, 0.5). r²SCAN puts the filled 5f levels of neptunium too high and the empty ones too low, so the real gap may be much wider than r²SCAN's, as it was by 1.5 to 2 eV in our tests of three dioxides. Here k is in the reciprocal axes of the conventional cell.", "Its bands and formation energy have no values with spin–orbit coupling, since the further runs for that didn't find the crystal's gap again, even without the coupling. In r²SCAN+rVV10 their gaps are 1.68 eV with it and 1.23 eV without it, on their own k-mesh."]}, "run_times": {"relaxation_and_ground_state": ["The learned potential PET-OMat, first guess at the structure, which DFT may not use (12 atoms): 11 s on 4 vCPUs (Intel Xeon).", "r²SCAN+rVV10 single point, 5 runs (12 atoms, spin-polarised): from 48 s (36 k-points, light settings) to 1.9 min (24 k-points) on 4 vCPUs (Intel Xeon), summing to 7.2 min.", "r²SCAN+rVV10 single point, 8 runs (24 atoms, spin-polarised): from 34 s (12 k-points, light settings) to 2.8 min (54 k-points) on 16 vCPUs, summing to 9.7 min.", "r²SCAN+rVV10 relaxation, 4 runs (spin-polarised): from 1.7 min (12 atoms, 96 k-points, 2 steps) to 2.9 min (24 atoms, 16 k-points, 2 steps) on 16 vCPUs (Intel Xeon), summing to 9.6 min.", "r²SCAN+rVV10 relaxation (24 atoms, 54 k-points, spin-polarised, 4 steps): 4.7 min on 32 vCPUs (Intel Xeon).", "r²SCAN+rVV10 relaxation, with its SCF unconverged (24 atoms, 54 k-points, spin-polarised): 3.3 min on 16 vCPUs (AMD EPYC).", "r²SCAN+rVV10 single point with band energies, 3 runs (12 atoms, spin-polarised): from 23 s (16 k-points, bands at 17 k-points) to 83 s (96 k-points, bands at 37 k-points) on 16 vCPUs (Intel Xeon), summing to 2.8 min.", "r²SCAN+rVV10+SOC single point with band energies, 2 runs (12 atoms, 16 k-points): 2.1 min (bands at 17 k-points) and 5.3 min (with a search for the band edges over many further k-points) on 16 vCPUs.", "Together these used 12 vCPU-hours."]}}